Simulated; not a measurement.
{"property": "adsorption energy", "adsorbate": "Hdmap", "adsorbate_name": "1-dimethylamino-2-propanol", "adsorbate_formula": "C5H13NO", "surface": "bare Cu(111)", "series": ["Adsorption of Hdmap on the metals, nitrides and oxides that meet in selective deposition, changing the surface"], "definition": "The energy of the slab with one adsorbate, less those of the relaxed clean slab and the free adsorbate, so that a negative one means binding. It has no zero-point, thermal or spin–orbit term.", "method": "Plane-wave PAW DFT, with a dipole correction and Gaussian smearing of 0.2 eV, extrapolated to none. r²SCAN+rVV10 relaxed the slabs at a cutoff of 570 eV with a shifted 2×2 mesh, and their energies are single points with a shifted 4×4 mesh. rev-vdW-DF2 and vdW-DF2 each relaxed the lowest structure and its references again, with no search of its own (so a looser form may be lower in it) and with the slab scaled to its own lattice, at 510 eV (570 for vdW-DF2). The free adsorbate is in a box, at Γ with 0.01 eV of smearing, relaxed from a conformer that the learned potential OrbMol chose. The DFT code's cutoffs are the middle of a smooth edge, and its single points have its search for lower electronic states. The slab's runs have no spin.", "slab": "The slab was cut from the bulk crystal, with 4 atomic layers. The lowest 2 are held at the bulk's places. Its cell has 64 Cu, and one adsorbate on one side, which is 1.14 per nm².", "search": "The learned potential PET-MAD with D3 and another learned potential proposed poses from 240 starts and 48 further moves. DFT took a few steps in 10 trials, and went on to relax 4. The search was for the whole molecule, and didn't look for its reactions, whose products may lie much lower. Starts were put in contact, so a barrier may lie between the gas and a structure here.", "known_errors": "Against 16 measured energies of NH₃ and small organic molecules on Cu, Ag, Au and Pt, r²SCAN+rVV10 failed our check. It missed them by 0.22 eV on average (31% of their mean), always binding too strongly, and changes between like cases by 0.22 eV (42%). The other methods' errors in the energies were 11% in rev-vdW-DF2, 34% in vdW-DF2 and 55% in RPBE (4 cases). Against the RPA on its own structures, on Cu, Ru, Mo and TiN, r²SCAN+rVV10 bound molecules more strongly by 0.42 eV on average (44%, in 38 cases), and atoms and radicals by 0.45 eV (12%, in 17). rev-vdW-DF2 did so by 21% and 13%. In 70 random cases, two searches that were at least as thorough as this one differed by over 0.05 eV in five (by up to 1.2 eV, or about 50%), and in a sixth only one of them found a minimum with the molecule whole. So a lower structure is missed in a few per cent or more. In 25 cases, 1.3 to 2 times the area moved the energy by 0.02 eV on average (1%), and 0.19 at most. On ten metallic faces two more held layers moved CO's and O's energies by 0.06 eV on average (2%), and by 0.13 at most.", "adsorption_energy_eV": {"r²SCAN+rVV10": -1.05, "rev-vdW-DF2": -0.78, "vdW-DF2": -0.57}, "agreement": "The 3 functionals agree on the sign. They span 0.48 eV, or 46% of r²SCAN+rVV10's value.", "log10_of_the_desorption_rate_per_s": {"about": "Only an estimate, which takes the binding energy for the barrier. Its prefactor of 1e16 per second is assumed, and could be off by two or three powers of ten. Each 0.1 eV of error in the energy is about another, and r²SCAN+rVV10 mostly binds too strongly, so the true rate is probably higher, and may lie outside the range. A reaction may come first.", "150 °C": {"r²SCAN+rVV10": 3, "range_over_the_functionals": [3, 9]}, "300 °C": {"r²SCAN+rVV10": 7, "range_over_the_functionals": [7, 11]}}, "in_r²SCAN+rVV10": {"geometry": {"about": "A bond here is a distance within 0.4 Å of the sum of two covalent radii, or 0.3 Å with H.", "binding": "Its N is bonded to 1 Cu of the surface.", "bonds_to_the_surface": {"adsorbate N (which had bonds to 3 C) to surface Cu": {"ang": [2.23], "bond_index_ICOBI": [0.16]}}, "height_of_its_lowest_N_over_the_outermost_Cu_ang": 2.47, "its_most_changed_bonds_free_and_adsorbed_ang": {"C–N": [[1.459, 1.485], [1.453, 1.476], [1.455, 1.475]], "C–H": [[1.102, 1.117], [1.105, 1.094], [1.094, 1.102], [1.104, 1.098]], "C–C": [[1.525, 1.513], [1.512, 1.517]]}, "angles_free_and_adsorbed_deg": {"at its bonded N": [[110.5, 111.5, 112.0], [106.1, 107.5, 111.2]]}, "largest_move_in_the_slab_but_for_H_ang": {"Cu": 0.25}, "shortest_distance_to_its_periodic_images_ang": 3.54}, "parts_of_the_energy_eV": {"straining_the_slab": 0.14, "straining_the_adsorbate": 0.29, "between_its_periodic_images_without_the_slab": -0.01, "joining_the_two_in_those_shapes": -1.47}, "rVV10's_term_within_the_whole_eV": -0.61, "bader_charges_e": {"net_on_the_adsorbate's_atoms": 0.03, "at_its_closest_bonds_before_and_after": {"adsorbate N (which had bonds to 3 C)": [-1.05, -1.01], "surface Cu": [-0.03, 0.16]}}, "dipole_of_the_free_adsorbate_debye": 2.48, "work_function_clean_and_covered_eV": [4.93, 3.88], "d_band_centre_of_the_clean_site_from_the_fermi_level_eV": {"Cu": -2.61}, "other_relaxed_structures": [{"binding": "Its O is bonded to 1 Cu of the surface; its N is bonded to 1 Cu of the surface.", "closest_bonds": ["adsorbate O (which had bonds to 1 C and 1 H) to surface Cu, 2.16 Å", "adsorbate N (which had bonds to 3 C) to surface Cu, 2.33 Å"], "energy_from_the_same_zero_eV": -1.05}, {"binding": "Its N is bonded to 1 Cu of the surface.", "closest_bonds": ["adsorbate N (which had bonds to 3 C) to surface Cu, 2.23 Å"], "energy_from_the_same_zero_eV": -1.01}, {"binding": "Its O is bonded to 1 Cu of the surface.", "closest_bonds": ["adsorbate O (which had bonds to 1 C and 1 H) to surface Cu, 2.11 Å"], "energy_from_the_same_zero_eV": -0.97}], "structure": {"about": "In Å, from the slab's nearest atom, with z along the outward normal.", "cell_ang": [[10.07, 0.0, 0.0], [-5.035, 8.721, 0.0], [0.0, 0.0, 27.0]], "adsorbate": ["C -0.94 1.13 3.38", "C 0.13 0.11 3.02", "O -0.01 -1.07 3.81", "C 1.52 0.68 3.20", "N 2.63 -0.02 2.51", "C 2.75 -1.41 2.98", "C 3.86 0.69 2.91", "H -1.93 0.71 3.25", "H -0.83 1.44 4.43", "H -0.87 2.02 2.74", "H 0.00 -0.16 1.95", "H -0.83 -1.49 3.55", "H 1.52 1.71 2.83", "H 1.73 0.71 4.28", "H 3.66 -1.85 2.54", "H 2.82 -1.45 4.07", "H 1.89 -2.00 2.66", "H 4.73 0.21 2.44", "H 3.99 0.66 4.00", "H 3.82 1.73 2.58"], "nearest_atoms_of_the_slab": ["Cu 0.00 0.00 0.00", "Cu 2.53 0.01 0.28", "Cu 5.07 0.00 0.01", "Cu 3.81 -2.19 0.01", "Cu 3.79 2.21 0.01", "Cu 1.26 -2.19 0.01", "Cu -1.25 2.20 0.02", "Cu 1.27 2.21 0.02", "Cu -1.25 -2.18 0.03", "Cu -2.51 0.01 0.02", "Cu 6.31 2.19 0.02", "Cu 2.53 -4.36 0.03", "Cu 6.31 -2.17 0.04", "Cu 0.02 4.37 0.04", "Cu 5.05 4.37 0.04", "Cu 2.53 4.37 0.05"]}}, "as_the_other_functionals_relaxed_it": {"rev-vdW-DF2": {"lattice_longer_by_percent": 1.3, "bond_from_its_N_to_Cu_ang": 2.28}, "vdW-DF2": {"lattice_longer_by_percent": 5.4, "binding": "Its N is near enough to the surface's Cu for a long or partial bond.", "distance_from_its_N_to_Cu_ang": 2.56}}, "orbital_levels_from_the_vacuum_eV": {"about": "An empty level within 1.2 eV of the vacuum is left out.", "r²SCAN+rVV10": {"free_adsorbate": {"highest_filled": -5.57}}}, "runs_below": "They are those on the slab with its adsorbate, and any that ran out of memory. The references' had like inputs, and are left out with their warnings. The first steps were stopped after six on purpose, which the DFT code can call a failure.", "run_times": ["relaxations with a learned potential, and not DFT (84 atoms): 29 s on one shared H100.", "search for poses with the learned potential PET-MAD-S 1.6.0 and D3 (84 atoms): 1,476 s on 16 vCPUs (AMD EPYC).", "r²SCAN+rVV10 first steps from several poses in the DFT code, 3 runs (84 atoms): 423 to 1,292 s each on 8 vCPUs (AMD EPYC, Intel Xeon).", "r²SCAN+rVV10 relaxation, 4 runs (84 atoms): 98 to 867 s each on 8 vCPUs (AMD EPYC).", "r²SCAN+rVV10 single point, 4 runs (84 atoms): 289 to 834 s each on 16 vCPUs (AMD EPYC).", "rev-vdW-DF2 relaxation (84 atoms): 548 s on 8 vCPUs (AMD EPYC).", "rev-vdW-DF2 single point (84 atoms): 147 s on 16 vCPUs (Intel Xeon).", "vdW-DF2 relaxation (84 atoms): 892 s on 8 vCPUs (AMD EPYC).", "vdW-DF2 single point (84 atoms): 173 s on 16 vCPUs (AMD EPYC)."]}